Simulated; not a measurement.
{"formula": "Rb3SnS3", "space_group": "C2/m", "property": "Mössbauer parameters", "of": {"nucleus": "119Sn"}, "method": {"name": "r²SCAN+rVV10", "program": "dft", "known_error": "In our tests its isomer shifts missed 27 measured ones by 0.12 mm/s on average, and its splittings were typically a quarter off, and too large for tin(II)."}, "notes": ["The parameters are for atoms at rest. Velocities are for the γ ray of 23.87 keV. The splitting has the sign of eQVzz, for the excited level's tabulated quadrupole moment Q of −132 mb (Stone, IAEA, INDC(NDS)-0833, 2021).", "The isomer shift is against CaSnO₃ or SnO₂, from the density at the nucleus by a straight line that is fitted to the measured shifts of 27 sites. How well it ranks similar crystals hasn't been tested.", "Spin–orbit coupling is left out, which can move the gradients at and beside Sn. In our tests it moved some heavy elements' by next to nothing, and Bi's in Bi₂Se₃ by over half.", "The remaining notes are on the crystal's structure and ground state.", "The gap in r²SCAN+rVV10 is typically 20 to 30% too narrow, by our tests."], "structure": {"cell": {"a": 9.146, "b": 12.93, "c": 8.651, "beta": 115.56}, "sites": [["Rb", "4e", 0.25, 0.25, 0], ["Rb", "4h", 0, 0.1658, 0.5], ["Rb", "4i", 0.2847, 0, 0.3159], ["Sn", "4i", 0.374, 0, 0.8347], ["S", "4i", 0.1184, 0, 0.8523], ["S", "8j", 0.099, 0.3477, 0.3093]], "relaxed_in": "r²SCAN+rVV10", "starting_structure": "a calculated one, made by putting other elements into a structure from the Materials Project or the Crystallography Open Database and relaxing it with the learned potential PET-OMat"}, "values": {"sites": {"Sn": {"isomer_shift_mm_per_s": 1.49, "quadrupole_splitting_mm_per_s": 0.4, "Vzz_1e21_V_per_m2": -4.86, "asymmetry": 0.06, "Vzz_axis": "at 73° to its shortest bond (to S)"}}}, "ground_state": {"method": "r²SCAN+rVV10", "program": "dft", "energy_above_hull_meV_per_atom": 8, "magnetic_order": "none"}, "notes_on_the_results": {"notes": ["By Löwdin's projections, Sn's valence shell holds 1.22 s and 2.24 p electrons, of which the p orbital along the axis of Vzz holds 0.85 electrons, and the two across it 0.69 each on average. These counts move charge from anions to cations, so they compare only between sites with like neighbours, and to about 0.03 electron. In our tests an imbalance of under 0.2 electron followed the gradient poorly. In a few test crystals an s electron was worth about +3.6 mm/s of shift, and a p electron −0.4.", "The remaining notes are on the crystal's structure and ground state.", "The crystal lies 8 meV per atom above another structure of this formula, one built by analogy with a form of K₃SnTe₃, in space group P2_1/c."]}, "run_times": {"this_property": ["r²SCAN+rVV10 single point with electric field gradients (14 atoms, 84 k-points): 16 s on 16 vCPUs (Intel Xeon).", "r²SCAN+rVV10 single point (14 atoms, 84 k-points): 19 s on 16 vCPUs (Intel Xeon).", "Together these used 9.3 vCPU-minutes."]}}